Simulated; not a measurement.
{"formula": "MgV2O6", "space_group": "C2/m", "property": "relaxed structure and ground state", "method": {"name": "BEEF-vdW", "program": "VASP 6.6.1", "in_general": "The crystal is relaxed with density functional theory in VASP, a plane-wave PAW code, using BEEF-vdW, a nonlocal van der Waals functional that was trained on molecules, solids and surfaces, with spin. DFT starts from a learned potential's guess (PET-MAD or PET-OMat) where that lies near the starting structure, and from the starting structure too where the guess goes far. A few collinear magnetic orders are tried wherever a moment survives, and the relaxation keeps the starting symmetry unless such an order lowers it. All this is at 0 K, for perfectly ordered crystals, without zero-point energy, spin–orbit coupling or a Hubbard U. VASP gives the energies, forces and stresses, and our own optimiser moves the atoms and the cell, with the stress corrected for the finite cutoff."}, "structure": {"cell": {"a": 10.361, "b": 3.153, "c": 8.495, "beta": 112.15}, "sites": [["Mg", "2a", 0, 0, 0], ["V", "4i", 0.202, 0, 0.7191], ["O", "4i", 0.0983, 0, 0.8242], ["O", "4i", 0.3243, 0, 0.394], ["O", "4i", 0.3683, 0, 0.8642]], "relaxed_in": "BEEF-vdW", "starting_structure": "a measured one from the Crystallography Open Database", "before_relaxation": {"space_group": "C2/m", "cell": {"a": 9.279, "b": 3.502, "c": 6.731, "beta": 111.77}, "sites": [["Mg", "2a", 0, 0, 0], ["V", "4i", 0.1949, 0, 0.6564], ["O", "4i", 0.0393, 0, 0.7236], ["O", "4i", 0.307, 0, 0.4348], ["O", "4i", 0.3483, 0, 0.8867]]}}, "values": {"volume_Å3_per_atom": 14.28, "density_g_per_cm3": 2.87, "formation_energy_eV_per_atom": -2.5, "band_gap_eV": 2.45, "least_direct_gap_eV": 2.85, "magnetic_order": "none"}, "measured": ["Measured at an unlisted temperature: a = 9.279 Å, b = 3.502 Å, c = 6.731 Å and β = 111.77° (Ng and Calvo, Canadian Journal of Chemistry 50, 3619, 1972; COD 1522587). The relaxed volume is 26.5% larger. In the measured cell, the relaxed fractional coordinates put the farthest atom 0.69 Å from its measured place."], "notes_on_the_results": {"notes": ["Relaxed MgV₂O₆: space group C2/m, 9 atoms in the primitive cell, 14.28 Å³ per atom, 2.87 g/cm³", "Neighbours: Mg has 6 O (2 at 2.10 and 4 at 2.12 Å) [MgO₆ octahedron, angles 84 to 96°]. V has 4 O (1 at 1.64, 1 at 1.70 and 2 at 1.81 Å) [VO₄ tetrahedron, uneven bonds, angles 107 to 121°]. O1 has 1 V at 1.64 Å and 1 Mg at 2.10 Å. O2 has 2 V at 1.81 Å (121° apart). O3 has 1 V at 1.70 Å and 2 Mg at 2.12 Å. The shortest Mg–Mg distance is 3.15 Å, V–V 3.15 Å and Mg–V 3.49 Å.", "The strongest bonds, judged by their lengths, form layers, and the shortest contact between those is O–O at 3.19 Å.", "DFT ends in this structure from the starting structure.", "Formation energy: −2.500 eV per atom, from hcp Mg (space group P6_3/mmc), bcc V (space group Im-3m) and O₂ molecules.", "Magnetism: no moments survive from a start with parallel spins.", "Band gap (BEEF-vdW): 2.45 eV, indirect, from the zone-boundary point k = (0, 0, 0.5) to a point near k = (0, 0.46, 0). The least direct gap is 2.85 eV, at a point near k = (0, 0.44, 0). Here k is in the reciprocal axes of the conventional cell."]}, "run_times": {"this_calculation": ["VASP, BEEF-vdW single point, 2 runs (9 atoms, spin-polarised, light settings): 56 s (45 k-points) and 64 s (60 k-points) on 16 vCPUs (AMD EPYC).", "The learned potential PET-OMat, finite-difference Hessian to precondition DFT's relaxation, 7 runs (9 atoms): 9 to 12 s each on 4 vCPUs (AMD EPYC), summing to 68 s.", "VASP, BEEF-vdW relaxation, 7 runs (9 atoms): from 82 s (25 k-points, 3 steps) to 15 min (45 k-points, 25 steps) on 16 vCPUs, summing to 35 min.", "VASP, BEEF-vdW single point with band energies (9 atoms, 100 k-points, bands at 142 k-points): 3.1 min on 16 vCPUs (AMD EPYC).", "Together these used 11 vCPU-hours."]}}